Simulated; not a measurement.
{"formula": "MgTi3", "space_group": "P-6m2", "property": "optical response and colour of a metal", "method": {"name": "r²SCAN", "program": "dft", "known_error": "In our tests on 21 metals, its reflectance near 633 nm missed the measured one by 4 percentage points in the median, but by 19 to 28 in copper, TiN and AuAl₂, and in an earlier test by 38 in VN."}, "notes": ["The spectrum is that of independent particles, without local fields or spin–orbit coupling. The free electrons' damping isn't calculated, but taken as 0.1 eV. The transitions between bands are smeared by 0.1 eV, and their lifetimes, which would smooth peaks and dips, are left out.", "A reflectance is a flat surface's at normal incidence, and the colour is that of its mirror reflection in daylight. They and ε are means over polarisations. The film is free-standing and has that mean ε, and the sunlight is AM1.5G. The sphere is far smaller than the wavelength, and a value for a range is a mean over photon energy. The dip is the lowest clear local minimum from 390 to 750 nm, and its place is only rough.", "These are the figures of the magnetic order that is given, and can change much with that order. The plasma energy and colour can be far off if the moments are false. Its magnetic order, with its orbitals, has less symmetry than the structure, and so adds to any difference between polarisations. Domains, or warmth, would average that part out.", "The lowest plasmon is taken as the first energy at which ε₁ rises through zero with an ε₂ under 2, or under 5 if that zero is sharp. The strongest peak of energy loss can lie far higher. Over 8 eV ε₁ often grazes zero, so the plasmon can be many eV wide, and another zero could have counted. Its energy hasn't been tested against measurement."], "caution": "The crystal's structure or ground state is in some doubt; see the notes after the results.", "structure": {"cell": {"a": 2.964, "c": 9.699}, "sites": [["Mg", "1a", 0, 0, 0], ["Ti", "1b", 0, 0, 0.5], ["Ti", "2h", "1/3", "2/3", 0.2673]], "relaxed_in": "r²SCAN", "starting_structure": "a calculated one from the Open Quantum Materials Database"}, "values": {"unscreened_plasma_energy_of_free_electrons_eV": 2.75, "polarisation_of_plasmon_and_onset": "across c", "lowest_plasmon_eV": 9.91, "interband_onset_eV": null, "reflectance_percent": {"450 nm": 52, "550 nm": 53, "633 nm": 60, "650 nm": 60}, "permittivity_at_633_nm": {"ε1": -4.5, "ε2": 19}, "dip_in_reflectance": {"wavelength_nm": 480, "reflectance_percent": 50}, "interband_ε2": {"0.5 eV": 53, "0.75 eV": 57, "1 eV": 51, "1.25 eV": 39, "1.5 eV": 32, "2 eV": 19, "3 eV": 16, "5 eV": 5.6}, "plasmonic_quality_−ε1/ε2_at_633_nm": 0.23, "colour_CIELAB": {"L*": 79, "a*": 5, "b*": 2, "C*": 5}, "sunlight_absorbed_by_an_opaque_piece_percent": 39, "daylight_through_a_10_nm_film_percent": 26, "width_of_hyperbolic_range_eV": null, "absorption_of_a_small_sphere_in_water_um2_per_um3": {"400 to 700 nm": 15, "700 to 1350 nm": 4.3}, "mean_interband_ε2_from_800_to_2500_nm": 47}, "ground_state": {"method": "r²SCAN", "program": "dft", "energy_above_hull_meV_per_atom": 103, "magnetic_order": "antiferromagnetic", "kind_of_order_is_decided_in_this_method": false}, "notes_on_the_results": {"notes": ["The free electrons' plasma energy is 2.75 eV (3.1 across c and 1.8 along c). The plasmon is given for light polarised across c, where the crystal conducts best. That polarisation's ε₁ first rises through zero at 2.46 eV, but with an ε₂ of 17 that is too damped to count as a plasmon. The lowest zero that is sharp, or has little loss, is the plasmon at 9.91 eV.", "Up to 8 eV, the mean ε₂ of the transitions between bands has a local peak of 6.2 at 6.0 eV. For light polarised across c, the ε₂ of the transitions between bands is already over 1 at 0.3 eV, the lowest energy that is looked at, so no onset is given. A clear window, in which it stays under 1 just above the plasmon, is looked for only where the plasmon lies under 5 eV.", "At 633 nm, by axis, ε is −0.73 + 21i across c and −12 + 15i along c. Depending on the polarisation, it reflects 55% across c and 68% along c, a contrast of 13 points.", "The absorption of a small sphere of it in water has no strong, clear peak between 0.5 and 5 eV, but rises to 93 μm² per μm³ by 5 eV. The sphere's plasmon needs ε₁ near −3.5 and a small ε₂.", "From 0.3 eV, the lowest energy that is looked at, to 1.27 eV, ε₁ is negative for one polarisation and positive for another, and that is the widest of several such stretches. But to count as hyperbolic it has to be larger in size than ε₂ in both, and no such range is 0.05 eV wide. Within that stretch it comes nearest at 0.39 eV, where ε is −38 + 87i across c and 25 + 44i along c.", "The order of its spins splits polarisations that the structure makes alike, so its contrast between polarisations and any hyperbolic range may owe something to that order, and aren't given as values.", "The remaining notes are on the crystal's structure and ground state.", "Learned potentials relaxed some other structures of this formula and put them higher, and DFT didn't calculate them, so one may still be lower.", "The magnetic order is undecided, since the lowest states are too close to rank with confidence. DFT often gives a metal weak moments that the real one lacks, so this one's may not be real.", "In its magnetic order, a distortion strains the crystal by up to 1.7% and shifts atoms by up to 0.06 Å, which is averaged out in the structure that is given."]}, "run_times": {"this_property": ["r²SCAN single point with independent-particle optics (8 atoms, 2,304 k-points, 122 bands, k·p interpolation between the k-points, spin-polarised): 3.6 min on 16 vCPUs (AMD EPYC)."]}}